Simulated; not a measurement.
{"formula": "Rb3TaO4", "space_group": "Pnma", "property": "lattice thermal conductivity", "of": {"temperature_K": 600}, "method": {"name": "the phonons' Boltzmann equation with three-phonon, four-phonon and isotope scattering, and wave-like tunnelling between branches, on forces from r²SCAN", "program": "The DFT code, phono3py 4.13 and FourPhonon 1.3, with our own scripts for the force constants", "known_error": "In our tests near 300 K, some in PBEsol, crystals that were too anharmonic for this method or had imaginary modes came out at 0.3 to 4 times the measured value."}, "notes": ["The crystal is taken as perfectly ordered, and any mixing of its elements on one kind of site, as in a solid solution, would usually lower the conductivity, and greatly if their masses differ widely.", "An element's sites are numbered in the order in which the structure lists them.", "Wavevectors q are in the reciprocal axes of the conventional cell.", "The values leave out spin–orbit coupling.", "The remaining notes are on the crystal's structure and ground state.", "In a wide-gap oxide of Ti, V, Nb, Ta, Mo or W, the gap in r²SCAN is typically 0 to 15% below the measured edge of absorption, by our tests."], "caution": "Some of these results are doubtful; see the notes after them.", "values": {"conductivity_W_per_m_K": null}, "structure": {"cell": {"a": 8.34, "b": 8.956, "c": 9.328}, "sites": [["Rb", "4c", 0.182, 0.25, -0.0045], ["Rb", "8d", 0.0384, 0.5204, 0.7353], ["Ta", "4c", 0.2198, 0.25, 0.4901], ["O", "4c", 0.0113, 0.25, 0.56], ["O", "4c", 0.2149, 0.25, 0.2904], ["O", "8d", 0.1764, 0.5782, 0.0505]], "relaxed_in": "r²SCAN", "starting_structure": "a calculated one from the Alexandria database"}, "ground_state": {"method": "r²SCAN", "program": "dft", "energy_above_hull_meV_per_atom": 0, "magnetic_order": "none"}, "notes_on_the_results": {"notes": ["The conductivity isn't settled, since at 600 K the calculated widths of its phonons are on average 39.0% of their frequencies, counting none as over 100%, and we trust this perturbation theory only up to 8%. Without four-phonon scattering, whose calculated rates are unsure once they are so high, the mean width would be 10.8%. The fitted force constants give no imaginary phonon.", "The solution itself came to 0.45 W/(m K), as a mean over directions. That and the figures below may be far off, and count as no values. In our tests, crystals that were too anharmonic mostly came out at 0.4 to 0.9 times their measured conductivities, but CuI at 4 times. The force constants were fitted to the forces in 46 randomly displaced supercells, with Born charges found by perturbation theory with r²SCAN.", "By direction, the solution came to 0.44 W/(m K) along a, 0.47 along b and 0.44 along c.", "The heat capacity is 1.81 MJ/(m³ K). In displacements as large as classical thermal motion's, the cubic forces are 27% of the harmonic ones. The strongest bonds set that figure, which says little of a loosely held atom. Over all the modes, most of which carry little heat, the phonons' widths are on average 39.0% of their frequencies, and would be 10.8% without four-phonon scattering. Four-phonon collisions make 55% of the scattering of those that carry the heat.", "Half of the heat is carried by phonons below 28 cm⁻¹, and nine tenths below 306, in a spectrum that reaches 844 and whose widest gap runs from 335 to 709. Half is carried by free paths of over 0.92 nm, in modes that hold 1.0% of the heat capacity. Half is carried by phonons that are faster than 1.6 km/s, and half by those that live longer than 0.52 ps. These medians follow whichever modes still carry the heat, so more scattering can raise them.", "By frequency, in steps of 100 cm⁻¹ from zero, the shares of the heat are 82, 3, 4, 6, 0, 0, 0 and 5%. By branch, counted from the lowest at each wavevector, the first 6 carry 21, 19, 18, 4, 2 and 2%, and the other 90 together 34%.", "These are the 8 modes with the largest shares of the heat on this mesh of 175 wavevectors, each with its number of equivalent wavevectors, its frequency, speed and lifetime, and their joint share: branch 3 at q = (0, 0, 1/5), ×2, 18 cm⁻¹, 2.5 km/s, 4.6 ps, 5.4%; branch 1 at q = (0, 0, 1/5), ×2, 13 cm⁻¹, 1.8 km/s, 6.5 ps, 3.9%; branch 3 at q = (1/7, 0, 0), ×2, 16 cm⁻¹, 2.8 km/s, 3.1 ps, 3.4%; branch 3 at q = (1/7, 0, 1/5), ×4, 27 cm⁻¹, 2.8 km/s, 1.4 ps, 3.2%; branch 3 at q = (0, 1/5, 0), ×2, 23 cm⁻¹, 3.1 km/s, 1.3 ps, 2.5%; branch 2 at q = (1/7, 1/5, 0), ×4, 18 cm⁻¹, 1.9 km/s, 1.8 ps, 2.1%; branch 1 at q = (1/7, 1/5, 1/5), ×8, 13 cm⁻¹, 1.6 km/s, 1.4 ps, 2.0%; branch 2 at q = (1/7, 0, 0), ×2, 11 cm⁻¹, 1.8 km/s, 4.4 ps, 2.0%. The modes nearest Γ also stand for the longer waves that the mesh misses, so their shares, and those of the lowest frequencies, depend on the mesh. The four-phonon rates are sampled at random, so the lifetime and share of a mode that is scattered mostly that way can be far off.", "It would be 40% higher without four-phonon scattering, the same with one isotope of each element, and the same by relaxation times. Tunnelling between modes gives 85% of it, or 0.38 W/(m K), which is left out of the shares of the heat above. Our own correction for the longest sound waves, which phono3py's mesh samples poorly, gives 2% of the conductivity. In grains of 100 nm, whose walls scatter every phonon, it is 0.45 W/(m K), or 100% as much. That includes 0.38 W/(m K) of tunnelling, which was calculated again with the walls' scattering added to the modes' widths. Of the heat in those grains, tunnelling aside, half is carried below 28 cm⁻¹ and nine tenths below 307, and the lowest three branches carry 58%. With tunnelling, the conductivity within such a grain is 0.44 W/(m K) along a, 0.47 along b and 0.44 along c. Tunnelling isn't calculated again for the mean values without four-phonon scattering and with one isotope of each element, but is held at 0.38 W/(m K).", "By the fitted force constants, the lowest optical mode at Γ is 25 cm⁻¹, with 82% of its kinetic energy on Rb (53% on Rb2 and 29% on Rb1) and 13% on O; and the lowest mode of the waves that double the cell, at q = (0, 1/2, 1/2), is 21 cm⁻¹, with 61% of its kinetic energy on Rb (38% on Rb2 and 23% on Rb1), 27% on Ta and 12% on O. Under 40 cm⁻¹ the fit can be off by tens of cm⁻¹, and can hide a weak instability. A mode can be low because its atoms are heavy, so these shares needn't show which atom is held most loosely.", "At 600 K its phonons are strongly damped. Heat then also shifts their frequencies, which is left out, and can change the value by a third or more.", "A separate calculation of its harmonic spectrum, by frozen waves, found no imaginary mode at its own wavevectors."]}, "run_times": {"this_property": ["Drawing of randomly displaced supercells: 3 s on 4 vCPUs (AMD EPYC).", "r²SCAN single point, 48 runs: from 7 s (96 atoms, 2 k-points) to 39 s (160 atoms, 2 k-points) on 16 vCPUs, summing to 11 min.", "r²SCAN single point, 2 runs (96 atoms, 1 k-point): 14 to 15 s each on 4 vCPUs (AMD EPYC).", "r²SCAN DFPT permittivity and Born charges with their ground state (32 atoms, 3×3×3 k-mesh, further k-points of its own for the field's response): 1.8 min on 4 vCPUs (Intel Xeon 6975P-C).", "phono3py and FourPhonon, phonon Boltzmann transport with three-phonon scattering and randomly sampled four-phonon processes, after a fit of force constants to given forces (32 atoms, 175 three-phonon q-points): 5.2 min on 16 vCPUs (Intel Xeon).", "Together these used 4.4 vCPU-hours."]}}